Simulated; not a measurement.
{"formula": "SrMn2As2", "space_group": "P-3m1", "property": "a calculation that gave no result", "of": "relaxed structure and ground state", "method": {"name": "OFR2", "program": "VASP 6.6.1", "in_general": "The crystal is relaxed with density functional theory in VASP, a plane-wave PAW code, using OFR2, a meta-GGA functional that takes the density's Laplacian in place of the orbitals' kinetic energy, with spin. DFT starts from a learned potential's guess (PET-MAD or PET-OMat) where that lies near the starting structure, and from the starting structure too where the guess goes far. A few collinear magnetic orders are tried wherever a moment survives, and the relaxation keeps the starting symmetry unless such an order lowers it. All this is at 0 K, for perfectly ordered crystals, without zero-point energy, spin–orbit coupling, a Hubbard U or long-range dispersion forces. VASP gives the energies, forces and stresses, and our own optimiser moves the atoms and the cell, with the stress corrected for the finite cutoff. In our tests 14 of 17 magnets with up to four atoms gave a result, for 4 to 38 core-hours each, and most larger ones hadn't after three hours on 16 CPUs. Its stress missed its energy's slope by enough to move the volumes of elemental H, Mn and Fe by 4 to 5%, and its forces on Zr were noisy by up to 0.08 eV/Å. Two elements that it doesn't take here converged in it to energies that seem too low by over 0.1 eV per atom, and a compound could do the same."}, "notes": ["Its times may leave out other runs that it had begun."], "structure": {"relaxed_in": null, "starting_structure": "a calculated one from the Materials Project", "before_relaxation": {"space_group": "P-3m1", "cell": {"a": 4.076, "c": 7.351}, "sites": [["Sr", "1a", 0, 0, 0], ["Mn", "2d", "1/3", "2/3", 0.3877], ["As", "2d", "1/3", "2/3", 0.718]]}}, "notes_on_the_results": {"notes": ["The electrons did not reach self-consistency."]}, "run_times": {"this_calculation": ["The learned potential PET-OMat, first guess at the structure, which DFT may not use (5 atoms): 8 s on 4 vCPUs (Intel Xeon).", "VASP, OFR2 single point (5 atoms, 75 k-points, spin-polarised, light settings): 4.0 min on 4 vCPUs (AMD EPYC).", "The learned potential PET-OMat, finite-difference Hessian to precondition DFT's relaxation (5 atoms): 9 s on 4 vCPUs (AMD EPYC).", "VASP, OFR2 relaxation, with its SCF unconverged, 2 runs (5 atoms, 243 k-points, spin-polarised): 22 to 36 min each on 16 vCPUs (AMD EPYC).", "VASP, check of an input that wasn't run, unfinished: 2 s on 16 vCPUs (AMD EPYC).", "Together these used 16 vCPU-hours."]}}